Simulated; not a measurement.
{"formula": "As2Te3", "space_group": "C2/m", "property": "point defect", "of": {"defect": "Mg on As's site", "site": ["As", "4i", 0.295, 0, 0.8586]}, "method": {"name": "HSE06 supercell at one k-point, with the atoms relaxed from where r²SCAN+rVV10 left them after a search in PBEsol, and corrected for its size, with r²SCAN+rVV10's changes of energy in a larger supercell of 100 atoms", "program": "VASP 6.6.1, with our DFT code for the band gap and the permittivities, and pydefect 0.10.1 for the correction", "known_error": "Only two deep acceptors' levels were checked, which were 0.06 and 0.13 eV deeper than measured; those tests had no larger supercell and no relaxation in the hybrid."}, "notes": ["Only the nearest neighbours are listed, so longer bonds may be left out. An element's sites are numbered in the order in which the structure lists them.", "A shallow level's depth isn't the hybrid's own, since the model takes its mass and permittivity from the study in r²SCAN.", "The remaining notes are on the crystal's structure and ground state.", "Without spin–orbit coupling, a narrow gap in r²SCAN+rVV10 of a compound of Sb, Te, Hg or Tl can be too wide as well as too narrow.", "With spin–orbit coupling a gap in r²SCAN+rVV10 is usually too narrow, so it needn't be nearer the real one than the gap without."], "caution": "Some of these results are doubtful; see the notes after them.", "structure": {"cell": {"a": 14.624, "b": 4.022, "c": 9.994, "beta": 94.77}, "sites": [["As", "4i", 0.1179, 0, 0.4386], ["As", "4i", 0.295, 0, 0.8586], ["Te", "4i", 0.1284, 0, 0.9681], ["Te", "4i", 0.2787, 0, 0.336], ["Te", "4i", 0.465, 0, 0.712]], "relaxed_in": "r²SCAN+rVV10", "starting_structure": "a measured one from the Crystallography Open Database"}, "values": {"host_band_gap_eV": 0.74, "stable_charges": [0, -1], "transition_levels": [{"charges": "0/-1", "above_valence_band_eV": 0.0, "below_conduction_band_eV": 0.74, "kind": "shallow acceptor"}]}, "ground_state": {"method": "r²SCAN+rVV10", "program": "our DFT code", "energy_above_hull_meV_per_atom": 0, "magnetic_order": "none"}, "notes_on_the_results": {"notes": ["Charges from +1 to −1 were calculated, in a supercell of 50 atoms whose images lie 10.0 Å apart. There, at one mean-value k-point, away from Γ, VASP relaxed 26 defect structures with PBEsol, and then, with r²SCAN+rVV10, the best at each charge that the defect held. A relaxation stops, often at its first step in the second functional, once it is predicted to gain under 4 meV more in the first or 8 meV in the second, and that gain is counted. One that runs out of steps may have up to 50 meV left. The size correction (after Kumagai and Oba) uses a static permittivity of 21 to 137 by axis. Each of two sites of As had its own search through the charges. The numbers here are for the site As2, on which the defect costs least in r²SCAN+rVV10, to within 0.05 eV, at a charge of −1.", "VASP then relaxed the perfect cell and three of the defect's structures in HSE06, on the same lattice but without dispersion forces. The perfect cell's atoms moved by up to 0.05 Å, which gained 0.12 eV, and the defect's structures were given the same moves beforehand. The valence-band top is the perfect cell's highest level, moved by r²SCAN's step from its k-point to the true top. The gap of 0.74 eV is HSE06's by our DFT code on r²SCAN's structure, less the 0.02 eV by which relaxing narrowed it at the cell's k-point. These values leave out spin–orbit coupling, which narrows the ground state's gap by 0.14 eV.", "With r²SCAN+rVV10, VASP also relaxed the states that are stable or nearly so in a larger supercell, of 100 atoms whose images lie 14.6 Å apart, and corrected them likewise. That changed their energies by +0.25 eV at +1 and +0.16 eV at −1. HSE06 wasn't run in that cell, and its energies at those charges are given the same changes.", "As the Fermi level rises through the gap, the defect's charge goes from 0 to −1. (0/−1) is shallow: no deeper state of its hole was found, and a hydrogen-like model with a calculated band mass of 0.21 free-electron masses binds it by under 0.01 eV. No positive state was found to be stable in the gap (though the crossing (+1/−1) lies only 0.04 eV inside the valence band).", "Counting from the valence-band top, the study from r²SCAN+rVV10's energies, in HSE06's gap of 0.76 eV on r²SCAN's structure, has (0/−1) shallow, under 0.01 eV from the valence-band top by a hydrogen-like model.", "At a charge of −1, it has 6 Te at 2.85 to 2.94 Å, where As had 6 Te at 2.73 to 2.97 Å.", "At a charge of +1 it can rearrange, but the best such structure that was found misses being stable by 0.09 eV where it comes nearest: it has 6 Te at 2.83 to 2.96 Å, where As had 6 Te at 2.73 to 2.97 Å, and lies 0.6 Å off the site.", "In HSE06 some of the charge is in a band at a charge of 0, so that state is left out.", "The defect's own relaxation in HSE06 gained 0.05 eV at +1 and 0.05 eV at −1.", "The levels on the other site are only for information, and are from r²SCAN+rVV10's energies in the first supercell, counted from HSE06's valence-band top. On As1 it costs 0.34 eV more in mid-gap, and has (0/−1) shallow, under 0.01 eV from the valence-band top by a hydrogen-like model.", "These further numbers aren't settled. A state at a charge of 0 isn't counted, since some of the charge is in a band. If it is counted, then by HSE06's own states, at +1, 0 and −1, (0/−1) lies 0.17 eV above the valence-band top. The energy of so spread a hole depends on the cell. At its one k-point, the perfect crystal's highest filled level lies 0.13 eV below the valence-band top, and the hole gains up to 0.09 eV by exchange with itself."]}, "run_times": {"this_property": ["Our DFT code, r²SCAN single point, 2 runs (10 atoms): 6 s (40 k-points) and 16 s (120 k-points) on 4 vCPUs.", "Our DFT code, r²SCAN single point with band energies, 2 runs (10 atoms, 96 k-points): 3 s (bands at 26 k-points) and 3 s (bands at 141 k-points) on one H100 GPU.", "Our DFT code, r²SCAN single point with band energies, 2 runs (10 atoms, 96 k-points): 7 s (bands at 86 k-points) and 7 s (bands at 70 k-points) on 16 vCPUs (AMD EPYC).", "Our DFT code, r²SCAN single point with band energies (10 atoms, 81 k-points, bands at 4 k-points): 10 s on 4 vCPUs (Intel Xeon 6975P-C).", "Our DFT code, HSE06 single point with band energies (10 atoms, 60 k-points, bands at 12 k-points): 4.5 min on 16 vCPUs (AMD EPYC).", "Our DFT code, r²SCAN DFPT Γ-point phonons, permittivity and Born charges with their ground state (10 atoms, 120 k-points, 1,120-point k-mesh for the density and further k-points of its own for the field's response): 12 s on one H100 GPU.", "pydefect, finite-size charge corrections, 28 runs: 2 to 5 s each on 4 vCPUs, summing to 74 s.", "Its runs, timed or not, include those on the perfect crystal, and the semilocal search for the defect's structures."]}}